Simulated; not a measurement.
{"what": "One Xe atom of 25 eV hits bare amorphous InGaZnO₄, along the normal, as an ion from a plasma would", "aimed_at": "point 1 of an evenly scattered sequence", "series": "Other records change one of the energy, the projectile, the angle, the aim and the surface.", "method": "Born–Oppenheimer dynamics on r²SCAN forces from plane-wave PAW DFT in VASP, at a cutoff of 400 eV, with the PAW files O_GW_new, Zn_GW, In_d_GW, Ga_d_GW, H_GW and Xe_GW, the Γ point, Gaussian smearing of 0.08 eV and no dipole correction. Our script moved the atoms by velocity Verlet, with a varying time step. The slab was relaxed in r²SCAN, to forces of 0.04 eV/Å, and starts at rest, with no thermal or zero-point motion. The Xe arrives as a neutral atom with 25 eV far from the surface, and stands for an ion that has been neutralised on its way in. The atoms at the slab's back are on weak springs, with friction and a mass of at least 16 daltons, so that they take up the shock as a deep solid would. Atoms over 6.1 Å to the side of the first contact have a weaker friction, which takes up what would have spread sideways, unless the projectile has touched them or they're off their sites. Spin-polarised states are tried as atoms come loose. They're also tried every 70 steps while a bond is broken. From 88 fs on, up to 32 more trials come every four steps while a recoil of B, C, N, O, S, Se, Mo or W that has been torn from its bonds has no moment, or has come back with a high spin (when a lower one is tried), and up to 20 of them every ten steps while a bond is broken and there's no spin. A torn recoil counts as loose. If a trial's state is lower, and the atom or group that gains the moment is loose, that gets the difference back as motion, having been pulled back by too high a state. Otherwise the difference is lost. Whatever comes clear of the slab is taken out of the cell, and its energy is corrected for the rest of its way by calculating it and the slab apart. The run ends 60 fs after the last atom had 1 eV or was on its way out, or at a limit of time or steps. It goes on for up to 510 fs after the hardest collision while a halogen, or a projectile heavier than He, is driven in and most of the energy is potential, since it may then rebound. This one reached its limit at 702 fs, and was continued while something was on its way out, for up to half as long again. If a bond has changed, an atom other than H is over 2 Å from its place, or the slab has gained or lost an atom, it's then relaxed with its back held, which is a sudden quench. Any fall to another spin state that VASP made by itself, between trials, counts in the total's error.", "surface": "The slab was cut from a glass that the learned potential PET-MAD-S 1.6 quenched from the melt, and that r²SCAN+rVV10 relaxed to zero stress. Its lower part is held, and carries three split water molecules. That potential placed the water, and annealed the slab, and r²SCAN+rVV10 then chose among several forms. This is one patch of 1.2 nm² of one glass, whose sites differ from each other and from other patches'. For this impact it was repeated sideways, to 2 times the area. The cell is Ga₂₄In₂₄Zn₂₄O₁₀₂H₁₂, over 233 Å², and 11.4 Å thick. Here only 40 atoms count as its back, and the rest are free.", "known_errors": "This is one trajectory, and no yield or mean. The first collision changes smoothly with the aim and the energy, but what leaves and what damage stays can change wholly with a shift of a few tenths of an Å, as a real surface's vibrations would bring. The surface is undamaged, where one under a plasma is soon disordered. The electrons stay in their ground state, so an ion's neutralisation energy and any heating of the electrons are left out. Along the part of its path that lies no more than 1 Å outside the slab, Lindhard and Scharff's formula puts the projectile's loss to them at 1.3 eV (5% of its energy), which is only a rough guide for so slow an atom. The usual cells' sizes and frictions were tested with the learned potential NEP89 and a ZBL repulsion, on 780 impacts of Ar at 25 to 75 eV on 13 surfaces, against cells of about 800 to 1,500 atoms, which for the amorphous ones were wider but no deeper. The projectile's fate was the same in 97%, and the energy that it kept differed by a mean 0.4% of the impact's. Where either cell lost an atom off its top, both lost as many in about 70%. The counts of broken bonds differed by 28% of their mean. This sort of impact hasn't been checked against measurements.", "doubts": ["Some of these results are doubtful; see the notes after them."], "depths": "Depths count down from the host's top, which is the highest atom of its own elements in the slab at rest, outside any loose molecule, and are negative above that. Bonds are judged by distance.", "first_atoms_near_the_line_of_flight_in_r²SCAN": [{"atom": "O", "depth_Å": 2.03, "off_the_line_by_Å": 0.86, "bonded_to": "1 Ga, 1 In and 1 Zn", "its_shortest_bond_Å": 1.86, "Bader_charge_e": -1.24}, {"atom": "Zn", "depth_Å": 2.03, "off_the_line_by_Å": 1.02, "bonded_to": "3 O", "its_shortest_bond_Å": 1.87, "Bader_charge_e": 1.23}, {"atom": "In", "depth_Å": 3.81, "off_the_line_by_Å": 1.78, "bonded_to": "5 O", "its_shortest_bond_Å": 2.11, "Bader_charge_e": 1.9}, {"atom": "O", "depth_Å": 4.96, "off_the_line_by_Å": 1.19, "bonded_to": "2 Ga and 1 In", "its_shortest_bond_Å": 1.88, "Bader_charge_e": -1.3}], "outcome_in_r²SCAN": "The Xe is reflected, and keeps 0.80 eV (3.2% of its energy). Nothing else leaves within 756 fs. Once relaxed, atoms of the slab that have moved by over 1 Å: 1 Ga and 1 Zn (the deepest began 4.4 Å beneath the host's top). The furthest move is 1.99 Å. Bonds between its remaining atoms that are broken: 3 Zn–O and 1 Ga–O. New ones: 4 Zn–O, 2 In–O and 2 Ga–O (2.00 to 2.51 Å).", "the_trajectory_in_r²SCAN": {"fs": 756, "steps": 261, "the_projectile's_greatest_depth_Å": 1.41, "its_closest_approaches_Å": {"Ga": 2.83, "O": 1.92, "Zn": 1.85}, "falls_to_a_lower_electronic_state": ["0.05 eV at 90 fs"], "what_came_clear": [{"what": "Xe", "through": "the top", "clear_after_fs": 756, "kinetic_energy_far_away_eV": 0.8, "degrees_from_the_normal": 34, "turned_by_degrees": 146, "cost_of_the_rest_of_its_way_when_taken_out_eV": 0.02}], "greatest_kinetic_energy_of_one_of_the_slab's_atoms_eV": {"O": {"in_the_trajectory": 1.01, "from_a_head-on_collision_of_two_free_atoms": 9.68}, "In": {"in_the_trajectory": 1.11, "from_a_head-on_collision_of_two_free_atoms": 24.89}, "Ga": {"in_the_trajectory": 1.99, "from_a_head-on_collision_of_two_free_atoms": 22.65}, "Zn": {"in_the_trajectory": 9.14, "from_a_head-on_collision_of_two_free_atoms": 22.19}}, "where_the_energy_is_at_the_end_eV": {"the_motion_of_all_that_left": 0.8, "the_motion_of_all_that_stayed": 4.0, "potential_energy": 6.18, "taken_up_by_friction": 12.88, "lost_in_changes_of_electronic_state": 0.05, "lost_by_the_total's_error": 1.08}, "some_steps": {"columns": ["fs", "the projectile's depth, Å", "its kinetic energy, eV", "its nearest atom, Å", "the slab's kinetic energy, eV", "the potential energy, eV"], "rows": [[1.3, -2.12, 25.06, "O 4.13", 0.0, -0.06], [11.6, -1.5, 25.1, "O 3.64", 0.0, -0.11], [22.3, -0.85, 24.99, "O 3.02", 0.01, -0.01], [33.0, -0.21, 23.6, "Zn 2.45", 0.1, 1.25], [46.2, 0.51, 14.39, "Zn 1.89", 2.0, 8.55], [51.1, 0.71, 9.47, "Zn 1.85", 4.54, 10.95], [67.1, 1.12, 2.67, "O 1.96", 12.38, 9.79], [108.3, 1.41, 0.07, "O 2.39", 12.46, 12.2], [276.3, 0.63, 0.77, "O 3.46", 7.34, 12.9], [444.3, -0.71, 0.89, "O 3.73", 7.26, 8.83], [570.3, -1.81, 0.83, "O 3.46", 5.83, 7.61], [738.3, -3.35, 0.83, "O 4.02", 4.66, 5.82]]}}, "the_hardest_collision": {"about": "The step with the greatest force on the projectile, before anything had left. Its potential energy counts from the slab at rest and the projectile far away, and is a single point in each method on r²SCAN's structures.", "fs": 51.1, "depth_Å": 0.71, "nearest_atom": "Zn", "distance_Å": 1.85, "r²SCAN_force_eV_per_Å": 27.8, "the_projectile's_kinetic_energy_eV": 9.47, "potential_energy_eV": {"r²SCAN": 10.95, "r²SCAN+rVV10": 10.65, "PBEsol": 10.21, "RPBE": 11.9}, "the_methods'_spread": "1.69 eV, which is 7% of the impact's energy"}, "afterwards": {"about": "The slab was relaxed in r²SCAN to forces of 0.03 eV/Å, which can leave a few tenths of an eV of strain. The lasting energy is that of this slab, and of each atom or group that was taken out, relaxed and at rest, over the untouched slab's and the free projectile's. The other methods' are single points on r²SCAN's structures.", "lasting_energy_eV (negative is downhill)": {"r²SCAN": 1.59, "r²SCAN+rVV10": 1.56, "PBEsol": 1.42, "RPBE": 1.55}, "methods_on_its_sign": "they agree", "starting_places_with_no_like_atom_within_1_Å": "1 Ga and 1 Zn", "the_furthest_moves_of_over_1_Å": ["Zn from -0.13 -1.01 -2.03 to -0.50 -2.39 -3.41", "Ga from 0.74 -2.62 -4.41 to 1.69 -2.11 -4.80"]}, "starting_structure": {"about": "36 atoms at and beneath the first contact, relaxed in r²SCAN. All places are in Cartesian Å, with x and y from the aim, and z from the host's top. The line of flight crosses x = y = 0 at z = 1.94.", "cell": [[-10.511, 10.751, 0.0], [-11.147, -10.751, 0.0], [0.0, 0.0, 25.4]], "r²SCAN_gap_on_these_k-points_eV": 2.0, "atoms": ["O 2.21 2.76 0.00", "O -2.07 -4.00 -0.42", "O 0.96 -5.01 -0.95", "In 3.62 1.94 -1.18", "Ga 1.60 3.92 -1.21", "Ga -0.90 -5.07 -1.34", "O -0.29 3.81 -1.58", "Zn 2.17 -3.83 -1.62", "O 3.87 -3.15 -1.79", "Ga -2.45 -2.99 -1.89", "O 0.25 0.82 -2.03", "Zn -0.13 -1.01 -2.03", "O -2.01 -1.23 -2.21", "O 3.04 0.37 -2.40", "Ga -0.86 2.26 -2.41", "Zn 3.28 -1.47 -2.44", "O -2.61 1.77 -2.57", "Ga -4.47 2.13 -2.59", "O 1.21 -2.29 -2.61", "O 2.87 3.57 -2.60", "O -1.14 -4.04 -2.88", "O -3.70 -3.47 -3.20", "O -4.80 0.55 -3.59", "In -2.76 0.05 -3.80", "In 1.53 0.92 -3.81", "O -0.12 2.28 -4.15", "O 4.22 -1.61 -4.20", "Ga 0.74 -2.62 -4.41", "O 0.86 -0.82 -4.96", "Ga -0.46 3.87 -5.02", "O 3.18 1.38 -5.02", "O -0.65 -3.59 -5.27", "O -2.62 -1.07 -5.46", "O -2.69 1.69 -5.54", "O 0.76 1.30 -6.80", "Ga 1.06 -0.52 -6.82"]}, "notes_on_the_results": {"doubts": ["The run reached its limit of time at 702 fs, and was stopped at 756, so more might yet have happened."]}, "run_times": ["r²SCAN relaxation in VASP, 2 runs (186 atoms): 4,363 to 9,011 s each on 32 vCPUs (AMD EPYC).", "single points of a free atom or molecule in VASP, in several spin states (r²SCAN) (1 atoms): 139 s on 16 vCPUs (AMD EPYC).", "a leg of a r²SCAN trajectory in VASP, 22 runs (187 atoms): 3,233 to 10,946 s each on 32 vCPUs (AMD EPYC).", "single points in VASP (r²SCAN, r²SCAN+rVV10, PBEsol, RPBE), 3 runs (186 to 187 atoms): 1,738 to 1,944 s each on 32 vCPUs (AMD EPYC).", "single points of a free atom or molecule in VASP, in several spin states (r²SCAN, r²SCAN+rVV10, PBEsol, RPBE) (1 atoms): 111 s on 16 vCPUs (AMD EPYC).", "r²SCAN relaxation in VASP, after an impact (186 atoms): 15,453 s on 32 vCPUs (AMD EPYC).", "r²SCAN single point in VASP, with Bader's charges by critic2 (186 atoms): 1,355 s on 32 vCPUs (AMD EPYC)."]}